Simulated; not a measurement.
{"formula": "TiGeSb", "space_group": "P4/nmm", "property": "orbital make-up of the electronic states", "method": {"name": "r²SCAN, with Löwdin's projections of the states", "program": "our DFT code", "known_error": "In our tests on 61 crystals, our DFT code and VASP agreed within 0.05 eV on a centre and 1 point on a share nine times in ten, but another choice of orbitals often changes a share by 10 to 60% of itself, and typically moves a centre by 0.1 eV, or by 0.3 for an early metal's d and 0.7 for a metal's p."}, "notes": ["Our DFT code projects the states on free atoms' orbitals, made orthogonal by Löwdin's method, and our own script averages over energy, so counts and shares are approximate.", "A shell's centre is the mean energy of the middle 80% of its filled states, over all its element's atoms, and its marks are the means around their 10% and 90% points. Its count includes its share of the bonds, so a formally empty shell has one too.", "Energies are from the Fermi level, and states are counted down to −17 eV. A shell may have gaps between its marks, so its centre is a mean and needn't be a level. Weight in a distant band can pull a mark far out, and the centre too.", "Densities of states are of both spins, and are converged to about 5%, except beside narrow peaks and in dips. Those at the Fermi level are averaged over about 0.1 eV, so beside a steep edge they take in its tail.", "The rest of the states lies in shells that aren't named, such as most elements' outer s, or in no orbital, as between the atoms. Most metals' empty p shells aren't projected on, so their neighbours' counts and shares take in part of that weight.", "These states are calculated without spin–orbit coupling, which would split Sb 5p."], "values": {"filled_shells": {"Ti 3d": {"electrons_per_atom": 3.0, "centre_eV": -1.56, "lower_mark_eV": -5.5, "upper_mark_eV": -0.3}, "Ge 4s": {"electrons_per_atom": 1.4, "centre_eV": -8.58, "lower_mark_eV": -11.9, "upper_mark_eV": -3.6}, "Ge 4p": {"electrons_per_atom": 2.8, "centre_eV": -3.51, "lower_mark_eV": null, "upper_mark_eV": -1.0}, "Sb 5s": {"electrons_per_atom": 1.7, "centre_eV": -9.26, "lower_mark_eV": -11.5, "upper_mark_eV": -5.1}, "Sb 5p": {"electrons_per_atom": 3.4, "centre_eV": -2.96, "lower_mark_eV": -6.5, "upper_mark_eV": -0.9}}, "states_at_the_fermi_level_per_eV_per_atom": 0.41, "mean_states_per_eV_per_atom_in_ranges_from_the_fermi_level": {"−1.5 to 0 eV": 0.76, "−0.3 to 0 eV": 0.48, "0 to 0.3 eV": 0.38, "0 to 1.5 eV": 0.35}, "shares_at_the_fermi_level_percent": {"Ti 3d": 67, "Sb 5p": 17, "Ge 4p": 11, "Ge 4s": 1, "Sb 5s": 1, "the rest": 3}, "states_at_the_fermi_level_per_eV_per_atom_of_its_element": {"Ti 3d": 0.83, "Ge 4s": 0.017, "Ge 4p": 0.13, "Sb 5s": 0.009, "Sb 5p": 0.2}}, "structure": {"origin_choice": 2, "cell": {"a": 3.7, "c": 8.247}, "sites": [["Ti", "2c", 0.25, 0.25, 0.247], ["Ge", "2a", 0.75, 0.25, 0], ["Sb", "2c", 0.25, 0.25, 0.6161]], "relaxed_in": "r²SCAN", "starting_structure": "a measured one from the Crystallography Open Database"}, "ground_state": {"method": "r²SCAN", "program": "our DFT code", "energy_above_hull_meV_per_atom": 0, "magnetic_order": "none"}, "notes_on_the_results": {"notes": ["Part of Ge 4p lies far down, among the s bands, which pull its lower mark down to −9.2 eV, so that isn't given as a value.", "Within 1.5 eV of the Fermi level the density of states, per eV and atom and averaged over about 0.1 eV, is highest (1.14) at −1.35 eV. It stays above half of that from −2.43 to −0.43 eV. Within 1.5 eV of the Fermi level it is lowest (0.26) at +1.20 eV."]}, "run_times": {"this_property": ["Our DFT code, r²SCAN single point with density of states (6 atoms, 500 k-points, 2,592-point k-mesh for the density of states): 18 s on 4 vCPUs (AMD EPYC)."]}}